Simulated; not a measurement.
{"formula": "Sr2CuAgSb2", "space_group": "P-6m2", "property": "refractive index and optical absorption", "method": {"name": "r²SCAN+rVV10 by independent particles, moved to HSE06's gap, without excitons, local fields, phonons or spin–orbit coupling", "program": "dft", "known_error": "In our tests on 54 crystals with direct gaps over 1.2 eV, it missed the refractive index measured below the gap by 3% on average, while Abbe numbers were about a quarter too high, and absorption near the edge was often only half the measured."}, "notes": ["If p, d or f levels of Sb form a band edge, spin–orbit coupling mixes them, which can shrink the spread between polarisations.", "The onsets share the error of HSE06's gap. In our tests on 80 compounds of Cu or Ag, HSE06 missed the measured gap by 0.35 eV on average, and was usually too narrow.", "The remaining notes are on the crystal's structure and ground state.", "With spin–orbit coupling a gap in r²SCAN+rVV10 is usually too narrow, so it needn't be nearer the real one than the gap without."], "caution": "Some of these results are doubtful; see the notes after them.", "structure": {"cell": {"a": 4.641, "c": 8.671}, "sites": [["Sr", "2g", 0, 0, 0.248], ["Cu", "1c", "1/3", "2/3", 0], ["Ag", "1f", "2/3", "1/3", 0.5], ["Sb", "1d", "1/3", "2/3", 0.5], ["Sb", "1e", "2/3", "1/3", 0]], "relaxed_in": "r²SCAN+rVV10", "starting_structure": "a calculated one from the Open Quantum Materials Database"}, "values": {"refractive_index_at_long_wavelengths": 3.39, "electronic_permittivity": 11.5, "refractive_index_at_589_nm": 4.41, "refractive_index_at_589_nm_by_polarisation": {"across c": 4.63, "along c": 3.98}, "birefringence_at_long_wavelengths": 0.486, "birefringence_at_589_nm": 0.654, "abbe_number": null, "onset_of_direct_absorption_at_1_per_μm_eV": 1.48, "onset_above_band_gap_eV": 1.08, "onset_of_direct_absorption_at_10_per_μm_eV": 2.04, "direct_absorption_at_589_nm_per_μm": 12, "efficiency_of_an_ideal_solar_cell_0.5_μm_thick_by_direct_absorption_percent": 4.6}, "ground_state": {"method": "r²SCAN+rVV10", "program": "dft", "energy_above_hull_meV_per_atom": 21, "magnetic_order": "none"}, "notes_on_the_results": {"notes": ["Every transition is moved up by 0.47 eV, which makes the least direct gap 1.10 eV, as in HSE06. The band gap in HSE06 is 0.41 eV, and without phonons nothing is absorbed between the two.", "The transition across r²SCAN+rVV10's least direct gap, at Γ, is allowed: its Kane energy 2|p|²/m is 1.46 eV, as a mean over polarisations (2.2 across c and 0.00 along c). That is summed over the 2 transitions within about 0.03 eV of the lowest.", "Direct absorption that is under 1 per μm, but can still matter in a thick piece, begins at the least direct gap of 1.10 eV.", "Some polarisation reaches 1 per μm at 1.44 eV, and at 2.38 eV all of them do, a spread of 0.93 eV. By axis, it is first reached at 1.44 eV across c and 2.38 eV along c.", "Up to 8 eV, the mean ε₂, smoothed by 0.1 eV, has peaks of 29 at 2.7 eV and 10 at 4.5 eV.", "Light of 589 nm lies above the direct gap, so the index there is the real part of a complex one, which we haven't tested and which can change fast with the wavelength. The mean index rises by 1.6186 from 656 to 486 nm, for an Abbe number of 2.1, which doesn't count, since the crystal absorbs at or near those wavelengths.", "Sunlight (AM1.5G) offers 66.9 mA/cm² above the band gap of 0.41 eV, of which a film 500 nm thick on a mirror, with no reflection at its front, absorbs 34.5 by direct transitions. With only the radiative loss of a perfect absorber with that gap, a film's efficiency would be 4.6%. With so indirect a gap a real film also absorbs with a phonon's help, as silicon does, and could be far more efficient.", "Spin–orbit coupling, which is left out, narrows the least direct gap by 0.19 eV, and may move the onsets by as much. A solar cell's efficiency could be far from this one.", "The remaining notes are on the crystal's structure and ground state.", "The crystal's relaxation began in space group P3m1 with 6 atoms in the primitive cell, and ended within 0.03 Å of the higher symmetry of space group P-6m2.", "In r²SCAN+rVV10, a gap as narrow as this crystal's is often half the real one, or less."]}, "run_times": {"this_property": ["HSE06 single point with band energies (6 atoms, 108 k-points, bands at 3 k-points): 35 s on 16 vCPUs (AMD EPYC).", "r²SCAN+rVV10 single point with independent-particle optics (6 atoms, 243 k-points, 84 bands, k·p interpolation between the k-points): 72 s on 4 vCPUs (AMD EPYC).", "r²SCAN+rVV10 single point with independent-particle optics (6 atoms, 243 k-points, 1 k-point for the optics, 20 empty bands): 33 s on 4 vCPUs (AMD EPYC).", "Together these used 16 vCPU-minutes."]}}